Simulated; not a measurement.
{"formula": "Mg5TiO4(BO3)2", "space_group": "Pmc2_1", "property": "orbital make-up of the electronic states", "method": {"name": "r²SCAN, with Löwdin's projections of the states", "program": "our DFT code", "known_error": "In our tests on 61 crystals, our DFT code and VASP agreed within 0.05 eV on a centre and 1 point on a share nine times in ten, but another choice of orbitals often changes a share by 10 to 60% of itself, and typically moves a centre by 0.1 eV, or by 0.3 for an early metal's d and 0.7 for a metal's p."}, "notes": ["Our DFT code projects the states on free atoms' orbitals, made orthogonal by Löwdin's method, and our own script averages over energy, so counts and shares are approximate.", "A shell's centre is the mean energy of the middle 80% of its filled states, over all its element's atoms, and its marks are the means around their 10% and 90% points. Its count includes its share of the bonds, so a formally empty shell has one too.", "What a shell has below the lowest energy that is counted, as in the 2s bands of N, O and F, is left out, so its count can be short.", "Energies are from the valence-band top, and states are counted down to −12 eV. A shell may have gaps between its marks, so its centre is a mean and needn't be a level. Weight in a distant band can pull a mark far out, and the centre too.", "The shares of the highest filled and the lowest empty state are means over any states that are degenerate with them. Those within 0.3 eV can differ, since a flatter band nearby can outweigh that state.", "The rest of the states lies in shells that aren't named, such as most elements' outer s, or in no orbital, as between the atoms. Most metals' empty p shells aren't projected on, so their neighbours' counts and shares take in part of that weight."], "values": {"filled_shells": {"Ti 3d": {"electrons_per_atom": 1.9, "centre_eV": -5.2, "lower_mark_eV": -6.9, "upper_mark_eV": -3.2}, "B 2p": {"electrons_per_atom": 1.0, "centre_eV": -5.6, "lower_mark_eV": -6.9, "upper_mark_eV": -3.7}, "O 2p": {"electrons_per_atom": 5.2, "centre_eV": -3.51, "lower_mark_eV": -6.6, "upper_mark_eV": -1.0}}, "shares_within_0.3_eV_of_the_valence_band_top_percent": {"O 2p": 97, "the rest": 2}, "shares_within_0.3_eV_of_the_conduction_band_bottom_percent": {"Ti 3d": 87, "O 2p": 10, "the rest": 3}, "shares_of_the_highest_filled_state_percent": {"O 2p": 98, "the rest": 2}, "shares_of_the_lowest_empty_state_percent": {"Ti 3d": 92, "O 2p": 6, "the rest": 2}}, "structure": {"cell": {"a": 3.012, "b": 9.283, "c": 12.334}, "sites": [["Mg", "2a", 0, 0.2346, 0], ["Mg", "2a", 0, 0.239, 0.2764], ["Mg", "2a", 0, 0.2367, 0.5671], ["Mg", "2b", 0.5, 0.018, 0.1629], ["Mg", "2b", 0.5, 0.2302, 0.7763], ["Ti", "2b", 0.5, 0.4915, 0.3969], ["B", "2b", 0.5, 0.0287, 0.4206], ["B", "2b", 0.5, 0.4836, 0.1412], ["O", "2a", 0, 0.133, 0.7068], ["O", "2a", 0, 0.1525, 0.1371], ["O", "2a", 0, 0.3658, 0.4251], ["O", "2a", 0, 0.3738, 0.8602], ["O", "2b", 0.5, 0.1066, 0.326], ["O", "2b", 0.5, 0.1029, 0.5169], ["O", "2b", 0.5, 0.1221, 0.9218], ["O", "2b", 0.5, 0.371, 0.638], ["O", "2b", 0.5, 0.4085, 0.0417], ["O", "2b", 0.5, 0.4101, 0.2409]], "relaxed_in": "r²SCAN", "starting_structure": "a calculated one from the Materials Project"}, "ground_state": {"method": "r²SCAN", "program": "our DFT code", "energy_above_hull_meV_per_atom": 57, "magnetic_order": "none"}, "notes_on_the_results": {"notes": ["The remaining notes are on the crystal's structure and ground state.", "At its size, the gap in r²SCAN is typically 20 to 40% too narrow, by our tests, and can be under half the real one."]}, "run_times": {"this_property": ["Our DFT code, r²SCAN single point with density of states (36 atoms, 120 k-points, 540-point k-mesh for the density of states): 2.1 min on 16 vCPUs (AMD EPYC)."]}}